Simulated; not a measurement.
{"formula": "Sr2N", "space_group": "R-3m", "property": "electron–phonon coupling and superconductivity", "method": {"name": "Harmonic phonons and their coupling to the electrons by linear response in r²SCAN, without spin–orbit coupling, and then the isotropic Eliashberg equations, with an assumed μ* of 0.13, the conventional value (arXiv:cond-mat/9604124), which we take at the phonons' root mean square energy", "program": "dft", "known_error": "In our tests on 39 superconductors it gave 0.3 to 5.5 times the measured transition temperature, and typically 1.3 times, on 20 its λ was typically 1.5 times the value inferred from experiment, and a few metals that hardly superconduct, or don't, got transitions of up to 12 K."}, "notes": ["The mesh of phonons stands for a supercell 13 Å wide. The electrons' smearing of 0.4 eV, with which the phonons were calculated, can hide a weak charge-density wave. For the sums over the Fermi surface, the phonons and their coupling were interpolated onto a much denser mesh.", "A transition temperature of zero means that none was found down to 0.1 K."], "caution": "Some of these results are doubtful; see the notes after them.", "structure": {"cell": {"a": 3.818, "c": 20.894}, "sites": [["Sr", "6c", 0, 0, 0.2681], ["N", "3a", 0, 0, 0]], "relaxed_in": "r²SCAN+rVV10", "starting_structure": "a calculated one from the Materials Project"}, "values": {"electron_phonon_coupling_lambda": 0.08, "lambda_by_the_element_that_moves": {"Sr": 0.04, "N": 0.03}, "three_lowest_branches_share_of_lambda_percent": 32, "most_strongly_coupled_share_of_the_zone_that_gives_half_of_lambda_percent": 37, "superconducting_temperature_K": 0.0, "superconducting_temperature_at_other_mu_star_K": {"0.10": 0, "0.16": 0}, "superconducting_temperature_anisotropic_K": 0.0, "sommerfeld_coefficient_with_phonon_enhancement_mJ_per_K2_per_mol_of_formula_units": 2.2, "states_of_both_spins_at_fermi_level_per_eV_per_atom": 0.29, "plasma_energy_eV": 2.6, "root_mean_square_fermi_speed_1e6_m_per_s": 0.52, "coupling_weighted_logarithmic_mean_phonon_energy_meV": 21, "coupling_weighted_root_mean_square_phonon_energy_meV": 28, "lambda_times_mean_square_phonon_energy_meV2": 61, "phonon_energy_below_which_half_of_lambda_lies_meV": 19, "highest_phonon_energy_meV": 51}, "ground_state": {"method": "r²SCAN+rVV10", "program": "dft", "energy_above_hull_meV_per_atom": 0, "magnetic_order": "none"}, "notes_on_the_results": {"notes": ["The values aren't for the structure given, but for the one to which it relaxes again in r²SCAN without dispersion forces, where its volume is 1.6% larger.", "With an eighth of the points on the mesh for the Fermi surface, λ comes out within 1%. The full mesh's density of states is within 3% of the converged one. The phonons' own mesh wasn't refined. The phonons were calculated directly at none of the wavevectors that would double the primitive cell, so an instability there could be missed."]}, "run_times": {"this_property": ["r²SCAN single point (3 atoms, 108 k-points): 5 s on 4 vCPUs (AMD EPYC).", "r²SCAN relaxation (3 atoms, 500 k-points, 5 steps): 11 s on 4 vCPUs (AMD EPYC).", "r²SCAN relaxation (3 atoms, 2,916 k-points, 2 steps): 8 s on 16 vCPUs (AMD EPYC).", "r²SCAN DFPT electron–phonon coupling with its ground state, Boltzmann resistivity and Eliashberg equations (3 atoms, 675 k-points, 25-point q-mesh, 12,800-point fine k- and q-mesh): 10 min on 16 vCPUs (AMD EPYC).", "Together these used 2.8 vCPU-hours."]}}